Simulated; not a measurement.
{"formula": "RbNiRhCl6", "space_group": "P312", "property": "magnetic ordering temperature, exchange couplings and magnons", "method": {"name": "r²SCAN+U+rVV10 (U = 2.4 eV on Ni) fit to collinear orders' energies, with a classical Monte Carlo", "program": "The DFT code and UppASD 6.0.2", "known_error": "On oxides and fluorides with a U it was mostly too low, and came within a quarter of the measured ordering temperature for 7 of 9 in our first test but only 1 of 11 in a second, where it gave 0.1 to 2 times the measured one, and it was far too high for a ferromagnetic iodide."}, "notes": ["These values belong to the calculated collinear order, which may well not be the real one, and another order would have others.", "The couplings are from the energies of collinear orders, with the relaxed crystal held. 10 runs were made, in cells of up to 36 atoms. The k-meshes have 12 to 32 points.", "The model leaves out anisotropy, which can hold a collinear order against a small gain.", "The Curie–Weiss temperature is much rougher than an ordering temperature, and can have the wrong sign where couplings compete.", "A coupling's neighbours are the number of such pairs that an atom of its first site has, on average.", "With the same couplings, quantum spins S would have mean-field and Curie–Weiss temperatures (S + 1)/S times as large as these classical ones.", "With a U the couplings and magnons may still be too strong. Classical spins order too low, which can hide that in the temperature.", "The remaining notes are on the crystal's structure and ground state.", "In our tests on five chlorides and bromides, the gap in r²SCAN with a U was up to 1.5 eV too narrow.", "r²SCAN+U+rVV10 can choose the wrong magnetic order, or give one to a crystal that really has none."], "caution": "The crystal's structure or ground state is in some doubt; see the notes after the results.", "values": {"curie_temperature_K": null, "mean_field_temperature_K": null, "curie_weiss_temperature_K": 0.52, "model_keeps_the_order": false, "magnon_bandwidth_meV": null, "mean_spins_with_what_they_induce_μB": {"Ni": 2.0}, "chief_couplings": [{"pair": "Ni–Ni", "distance_Å": 6.12, "neighbours": 6, "J_meV": 0.02}, {"pair": "Ni–Ni", "distance_Å": 7.39, "neighbours": 2, "J_meV": -0.01}]}, "structure": {"cell": {"a": 6.118, "c": 7.387}, "sites": [["Rb", "1a", 0, 0, 0], ["Ni", "1d", "1/3", "2/3", 0.5], ["Rh", "1f", "2/3", "1/3", 0.5], ["Cl", "6l", 0.3639, 0.0073, 0.3192]], "relaxed_in": "r²SCAN+U+rVV10 (U = 2.4 eV on Ni)", "starting_structure": "a calculated one from the Alexandria database"}, "ground_state": {"method": "r²SCAN+U+rVV10", "program": "dft", "energy_above_hull_meV_per_atom": 37, "magnetic_order": "ferromagnetic", "kind_of_order_is_decided_in_this_method": false}, "notes_on_the_results": {"notes": ["They are fitted to E = −Σ J e·e over pairs of unit vectors, so a positive J favours parallel spins. There are 2 couplings, out to 7.4 Å, which take in those of longer bonds. The fit misses the energies by 0.01 meV per spin, where those energies span 0.11 meV per spin.", "All of one atom's couplings add up to: Ni +0.14 meV.", "Cooled in UppASD, the model ends in another collinear order, 0.01 meV per spin below this order. That gain is 15.5% of the cooled state's energy. In that state the Ni–Ni pairs at 7.39 Å that are parallel in this order have a mean cosine of −1.00.", "In a classical Monte Carlo (UppASD) the cooled state orders at 0.42 K, against 0.62 K in mean field. Since that state isn't the collinear order that was calculated, neither of its temperatures is given as a value.", "The remaining notes are on the crystal's structure and ground state.", "The magnetic order is undecided, since the lowest states are too close to rank with confidence."]}, "run_times": {"this_property": ["r²SCAN+U+rVV10 single point, 8 runs (spin-polarised): from 8 s (18 atoms, 24 k-points) to 44 s (36 atoms, 12 k-points) on 16 vCPUs, summing to 3.3 min.", "r²SCAN+U+rVV10 single point, 2 runs (18 atoms, 32 k-points, spin-polarised): 24 to 28 s each on 4 vCPUs (Intel Xeon).", "UppASD, classical Heisenberg Monte Carlo temperature scan with the model's ground state (1 spin and 4 couplings per cell, supercells of some thousands of spins): 27 s on 16 vCPUs (AMD EPYC).", "Together these used 64 vCPU-minutes."]}}